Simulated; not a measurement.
{"formula": "ScAuSi", "space_group": "P6_3mc", "property": "Bader charges", "method": {"name": "r²SCAN, with Bader's analysis of the density", "program": "our DFT code", "known_error": "In our tests on over 100 crystals, our DFT code's and VASP's mean charges of an element differed by 0.01 e in the median, and by about 0.3 e at most, in perchlorates, where our DFT code's match a calculation with all the electrons."}, "notes": ["A Bader charge is not an oxidation state: in a salt it's usually smaller, and in an alloy it also counts how the atoms share the space.", "Our own script averages the atoms' charges, and gives any maximum of the density on a bond between two like atoms of a non-metal or metalloid to those atoms.", "Electrons between the atoms, as in an electride, count as an atom's unless the density has a maximum there.", "The values leave out spin–orbit coupling."], "structure": {"cell": {"a": 4.251, "c": 6.818}, "sites": [["Sc", "2a", 0, 0, 0], ["Au", "2b", "1/3", "2/3", 0.2005], ["Si", "2b", "1/3", "2/3", 0.7956]], "relaxed_in": "r²SCAN", "starting_structure": "a calculated one from the Open Quantum Materials Database"}, "values": {"mean_charges_e": {"Sc": 1.63, "Au": -1.47, "Si": -0.16}, "mean_basin_volumes_Å3": {"Sc": 10.9, "Au": 25.0, "Si": 17.5}}, "ground_state": {"method": "r²SCAN", "program": "our DFT code", "energy_above_hull_meV_per_atom": 0, "magnetic_order": "none"}, "run_times": {"this_property": ["Our DFT code, r²SCAN single point with Bader charges (6 atoms, 1,152 k-points): 33 s on 4 vCPUs (Intel Xeon)."]}}